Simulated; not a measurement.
{"formula": "BaLaAu2Zn2", "space_group": "P-3m1", "property": "relaxed structure and formation energy", "method": {"name": "r²SCAN", "program": "our DFT code", "known_error": "On alloys and other crystals with few anions or none in our tests, it missed measured formation enthalpies by 0.05 eV per atom and volumes by 1.5% on average. Its competing phases and elements may have used one too. Put on one zero, their energies agreed within 0.13 meV per atom in nine of ten, but about one magnetic run in fifty ended in another state."}, "notes": ["A learned potential took the relaxation's first steps, and DFT finished it. No distortion of lower symmetry was looked for, except any that an order of spins or orbitals brings, so the crystal may be unstable against one.", "The values with spin–orbit coupling rest on a further run, with no atom moved. All the others leave it out. In our tests on six compounds, our DFT code and VASP differed by 0.01 eV per atom on average in the coupling's effect on the formation energy.", "The hull is built from a list of measured and predicted phases of these elements, in the same method. Most of those were relaxed by a learned potential and then loosely by DFT, which in a few left the potential's cell as it was.", "In our tests the cohesive energies of 22 transition metals missed by 0.4 eV per atom on average, and a compound carries its elements' errors in proportion.", "The states at the Fermi level are averaged over about 0.1 eV.", "Our list of phases has no other structure of this formula, so none was compared."], "values": {"formation_energy_eV_per_atom": -0.66, "energy_above_hull_meV_per_atom": 1, "cohesive_energy_eV_per_atom": 3.29, "band_gap_eV": 0.0, "states_at_fermi_level_per_eV_per_atom": 0.51, "unenhanced_sommerfeld_coefficient_mJ_per_K2_per_mol_of_atoms": 1.19, "density_g_per_cm3": 8.63, "volume_Å3_per_atom": 25.69, "magnetic_order": "none", "formation_energy_with_spin_orbit_eV_per_atom": -0.678, "band_gap_with_spin_orbit_eV": 0.0, "states_at_fermi_level_with_spin_orbit_per_eV_per_atom": 0.53, "dimensions_of_bonding": 3, "is_polar": false, "nearest_neighbours_Å": {"Au–Zn": 2.67, "La–Au": 3.22, "Ba–Zn": 3.54}, "neighbours": {"Ba": "6 Zn at 3.54 Å and 6 Au at 3.56 Å", "La": "6 Au at 3.22 Å and 6 Zn at 3.24 Å", "Au": "3 Zn at 2.67 Å, 3 La at 3.22 Å and 3 Ba at 3.56 Å", "Zn": "3 Au at 2.67 Å, 3 La at 3.24 Å and 3 Ba at 3.54 Å"}, "lowest_mixture_of_other_formulas": [{"formula": "LaAuZn", "space_group": "Pnma", "share_of_atoms": 0.432, "formation_energy_eV_per_atom": -0.725, "structure_is_by_analogy": true}, {"formula": "BaAu", "space_group": "Pnma", "share_of_atoms": 0.242, "formation_energy_eV_per_atom": -0.789, "structure_is_from": "the Materials Project"}, {"formula": "La3Zn22", "space_group": "I4_1/amd", "share_of_atoms": 0.189, "formation_energy_eV_per_atom": -0.314, "structure_is_from": "the Materials Project"}, {"formula": "Ba2Au3Zn", "space_group": "Fmmm", "share_of_atoms": 0.136, "formation_energy_eV_per_atom": -0.712, "structure_is_from": "OQMD"}], "energy_above_that_mixture_meV_per_atom": 1}, "structure": {"cell": {"a": 4.618, "c": 8.345}, "sites": [["Ba", "1a", 0, 0, 0], ["La", "1b", 0, 0, 0.5], ["Au", "2d", "1/3", "2/3", 0.2833], ["Zn", "2d", "1/3", "2/3", 0.7207]], "relaxed_in": "r²SCAN", "before_relaxation": {"source": "a calculated one from the Alexandria database", "space_group": "P-3m1", "cell": {"a": 4.692, "c": 8.256}, "sites": [["Ba", "1a", 0, 0, 0], ["La", "1b", 0, 0, 0.5], ["Au", "2d", "1/3", "2/3", 0.286], ["Zn", "2d", "1/3", "2/3", 0.7184]]}}, "notes_on_the_results": {"notes": ["The formation energy is relative to bcc Ba, double hcp La, fcc Au and hcp Zn.", "No lower state came from starting with parallel spins."]}, "run_times": {"relaxation_and_ground_state": ["The learned potential PET-MAD, first guess at the structure, which DFT may not use (6 atoms): 11 s on 4 vCPUs (Intel Xeon).", "Our DFT code, r²SCAN single point, 5 runs (6 atoms): from 8 s (243 k-points, light settings) to 15 s (726 k-points) on 4 vCPUs (AMD EPYC), summing to 57 s.", "Our DFT code, r²SCAN relaxation (6 atoms, 288 k-points, 5 steps): 15 s on 4 vCPUs (AMD EPYC).", "Our DFT code, r²SCAN single point with band energies (6 atoms, 375 k-points, bands at 178 k-points): 30 s on 4 vCPUs (AMD EPYC).", "Our DFT code, r²SCAN single point with density of states (6 atoms, 196 k-points, 1,568-point k-mesh for the density of states): 22 s on 4 vCPUs (AMD EPYC).", "Our DFT code, r²SCAN+SOC single point with density of states (6 atoms, 196 k-points, 1,568-point k-mesh for the density of states): 22 s on 16 vCPUs (AMD EPYC).", "Together these used 15 vCPU-minutes."]}}